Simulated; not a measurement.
{"formula": "BaLa4Te5", "space_group": "C2/m", "property": "band gap", "method": {"name": "HSE06, without phonons or spin–orbit coupling", "program": "dft", "known_error": "In our tests HSE06 closed several narrow gaps, of up to 0.3 eV, and an optical one of 0.75 eV. A zero can also be false where the real crystal has a lower symmetry."}, "notes": ["The calculation keeps the crystal's symmetry, so it could miss a gap that needs orbitals or charges to order, or atoms to pair."], "values": {"band_gap_eV": 0.0, "band_gap_with_spin_orbit_eV": null}, "structure": {"cell": {"a": 15.403, "b": 4.623, "c": 11.361, "beta": 119.55}, "sites": [["Ba", "2a", 0, 0, 0], ["La", "4i", 0.2005, 0, 0.7891], ["La", "4i", 0.4044, 0, 0.5998], ["Te", "2c", 0, 0, 0.5], ["Te", "4i", 0.2015, 0, 0.3105], ["Te", "4i", 0.3902, 0, 0.1028]], "relaxed_in": "r²SCAN+rVV10", "starting_structure": "a calculated one from the Alexandria database"}, "ground_state": {"method": "r²SCAN+rVV10", "program": "dft", "energy_above_hull_meV_per_atom": 22, "band_gap_eV": 0.0, "band_gap_with_spin_orbit_eV": 0.0, "magnetic_order": "none"}, "notes_on_the_results": {"notes": ["HSE06 with spin–orbit coupling wasn't run, since so plain a metal would have no gap with it either."]}, "run_times": {"this_property": ["HSE06 single point with band energies (10 atoms, 54 k-points, bands at 12 k-points): 52 s on 16 vCPUs (AMD EPYC)."]}}